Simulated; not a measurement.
{"formula": "AgSO4·H2O", "space_group": "P-1", "property": "magnetic ground state among collinear orders", "method": {"name": "r²SCAN+rVV10", "program": "dft", "known_error": "On insulators without a U in our tests, it told rightly whether a magnet has a net moment or is an antiferromagnet in 124 of 135, missed measured ordered moments by 0.4 μB on average, and gave an order to 9 of 22 that really have none. Its competing phases and elements may have used any of our builds. Put on one zero, their energies agreed within 0.13 meV per atom in nine of ten, but about one magnetic run in fifty ended in another state."}, "notes": ["The moments are spins alone, and a site's is that within a sphere whose radius is about 0.4 of its atom's shortest bond.", "A label such as Ag1 counts that element's sites, in the structure's order.", "Without a U, the gap in r²SCAN+rVV10 of a compound with moments on an open d shell can be several times too narrow."], "caution": "Some of these results are doubtful; see the notes after them.", "structure": {"cell": {"a": 5.111, "b": 5.348, "c": 7.775, "alpha": 106.43, "beta": 105.65, "gamma": 92.34}, "sites": [["Ag", "1a", 0, 0, 0], ["Ag", "1f", 0.5, 0, 0.5], ["H", "2i", 0.0087, 0.2541, 0.6784], ["H", "2i", 0.1975, 0.6186, 0.2185], ["S", "2i", 0.3811, 0.677, 0.7654], ["O", "2i", 0.1404, 0.7905, 0.2729], ["O", "2i", 0.2662, 0.4224, 0.6251], ["O", "2i", 0.2785, 0.7157, 0.9312], ["O", "2i", 0.3136, 0.3203, 0.1745], ["O", "2i", 0.3123, 0.9013, 0.6912]], "relaxed_in": "r²SCAN+rVV10", "starting_structure": "a calculated one from the Open Quantum Materials Database"}, "values": {"magnetic_order": "antiferromagnetic", "kind_of_order_is_decided_in_this_method": true, "net_moment_μB_per_formula_unit": 0.0, "site_moments_μB": {"Ag1": [0.49, -0.49], "Ag2": [0.5, -0.5], "O1": [0.05, -0.05], "O3": [0.05, -0.05], "O4": [0.07, -0.07], "O5": [0.08, -0.08]}, "list_of_orders": [{"order": "the ground state's order (spins opposed in none of the Ag1–Ag2 pairs at 4.03 Å, all of the Ag1–Ag1 pairs at 5.10 Å and none at 5.36 Å)", "energy_meV_per_magnetic_atom": -3.5}, {"order": "spins opposed in none of the Ag1–Ag2 pairs at 4.03 Å, all of the Ag1–Ag1 pairs at 5.10 Å and all at 5.36 Å", "energy_meV_per_magnetic_atom": -3.1}, {"order": "spins opposed in all of the Ag1–Ag2 pairs at 4.03 Å, none of the Ag1–Ag1 pairs at 5.10 Å and all at 5.36 Å", "energy_meV_per_magnetic_atom": -2.9}, {"order": "parallel spins", "energy_meV_per_magnetic_atom": 0}]}, "ground_state": {"method": "r²SCAN+rVV10", "program": "dft", "energy_above_hull_meV_per_atom": 0}, "notes_on_the_results": {"notes": ["By their coarse meshes of k-points, the list's energies can be several meV off.", "Spins are parallel out to 4.04 Å, and opposed in all of the Ag1–Ag1 pairs at 5.11 Å and in all of the Ag2–Ag2 pairs at 5.11 Å. The spins form alternating (1 0 −1) layers, 4.7 Å apart.", "This is the lowest state found from 13 collinear starts. The list's distances and energies, per Ag, are from rougher runs with fewer k-points, on the structure relaxed from parallel spins. With the two compared states relaxed and with the full k-points, this state lies 4.0 meV per Ag below parallel spins. The list leaves out further states, from −2.2 up."]}}